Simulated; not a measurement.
{"formula": "SrRuTaO6", "space_group": "P312", "property": "orbital make-up of the electronic states", "method": {"name": "r²SCAN, with Löwdin's projections of the states", "program": "our DFT code", "known_error": "In our tests on 61 crystals, our DFT code and VASP agreed within 0.05 eV on a centre and 1 point on a share nine times in ten, but another choice of orbitals often changes a share by 10 to 60% of itself, and typically moves a centre by 0.1 eV, or by 0.3 for an early metal's d and 0.7 for a metal's p."}, "notes": ["Our DFT code projects the states on free atoms' orbitals, made orthogonal by Löwdin's method, and our own script averages over energy, so counts and shares are approximate.", "A shell's centre is the mean energy of the middle 80% of its filled states, over all its element's atoms, and its marks are the means around their 10% and 90% points. Its count includes its share of the bonds, so a formally empty shell has one too.", "What a shell has below the lowest energy that is counted, as in the 2s bands of N, O and F, is left out, so its count can be short.", "Energies are from the valence-band top, and states are counted down to −12 eV. A shell may have gaps between its marks, so its centre is a mean and needn't be a level. Weight in a distant band can pull a mark far out, and the centre too.", "The shares of the highest filled and the lowest empty state are means over any states that are degenerate with them. Those within 0.3 eV can differ, since a flatter band nearby can outweigh that state.", "The rest of the states lies in shells that aren't named, such as most elements' outer s, or in no orbital, as between the atoms. Most metals' empty p shells aren't projected on, so their neighbours' counts and shares take in part of that weight.", "The empty d shell of Sr is projected on for the shares, and not for the counts.", "The d shell of Sr is wide enough to take in part of the neighbours' states, so its weight in the filled states can be too high.", "These states are calculated without spin–orbit coupling, which would split Ta 5d.", "The remaining notes are on the crystal's structure and ground state.", "The magnetic orders were compared without spin–orbit coupling, which is strong on Ru, and can change which is lowest.", "r²SCAN can choose the wrong magnetic order, or give one to a crystal that really has none."], "caution": "The crystal's structure or ground state is in some doubt; see the notes after the results.", "values": {"filled_shells": {"Ru 4d": {"electrons_per_atom": 5.5, "centre_eV": -4.13, "lower_mark_eV": -5.9, "upper_mark_eV": -0.3}, "Ta 5d": {"electrons_per_atom": 2.3, "centre_eV": -4.18, "lower_mark_eV": -5.8, "upper_mark_eV": -1.9}, "O 2p": {"electrons_per_atom": 4.9, "centre_eV": -2.81, "lower_mark_eV": -5.3, "upper_mark_eV": -1.0}}, "shares_within_0.3_eV_of_the_valence_band_top_percent": {"O 2p": 57, "Ru 4d": 37, "Ta 5d": 2, "Sr 4d": 1, "the rest": 2}, "shares_within_0.3_eV_of_the_conduction_band_bottom_percent": {"Ru 4d": 64, "O 2p": 29, "Ta 5d": 4, "Sr 4d": 1, "the rest": 2}, "shares_of_the_highest_filled_state_percent": {"O 2p": 60, "Ru 4d": 36, "Ta 5d": 1, "Sr 4d": 1, "the rest": 2}, "shares_of_the_lowest_empty_state_percent": {"Ru 4d": 67, "O 2p": 24, "Ta 5d": 5, "Sr 4d": 1, "the rest": 3}}, "structure": {"cell": {"a": 5.239, "c": 5.355}, "sites": [["Sr", "1a", 0, 0, 0], ["Ru", "1d", "1/3", "2/3", 0.5], ["Ta", "1f", "2/3", "1/3", 0.5], ["O", "6l", 0.0046, 0.3794, 0.297]], "relaxed_in": "r²SCAN", "starting_structure": "a calculated one from the Alexandria database"}, "ground_state": {"method": "r²SCAN", "program": "our DFT code", "energy_above_hull_meV_per_atom": 51, "magnetic_order": "antiferromagnetic"}, "notes_on_the_results": {"notes": ["The remaining notes are on the crystal's structure and ground state.", "A non-collinear magnetic order, of which none was calculated, is likely to be lower.", "Without a U, the gap in r²SCAN of a compound with moments on an open d shell can be several times too narrow."]}, "run_times": {"this_property": ["Our DFT code, r²SCAN single point with density of states, 2 runs (18 atoms, 96 k-points, 768-point k-mesh for the density of states, spin-polarised): 83 to 92 s each on 16 vCPUs (AMD EPYC).", "Of these, the runs added for the analysis of the shells (methods run: r²SCAN) used 22 vCPU-minutes.", "Of these, the runs added for the analysis of the band edges (methods run: r²SCAN) used 25 vCPU-minutes.", "A calculation may also rest on runs that weren't added for it."]}}